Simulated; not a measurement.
{"formula": "Hf3Pd", "space_group": "Cmcm", "property": "relaxed structure and formation energy", "method": {"name": "r²SCAN", "program": "dft", "known_error": "On alloys and other crystals with few anions or none in our tests, it missed measured formation enthalpies by 0.05 eV per atom and volumes by 1.5% on average. Its competing phases and elements may have used any of our builds. Put on one zero, their energies agreed within 0.13 meV per atom in nine of ten, but about one magnetic run in fifty ended in another state."}, "notes": ["The values with spin–orbit coupling rest on a further run, with no atom moved. All the others leave it out.", "The hull is built from a list of measured and predicted phases of these elements, in the same method. Most of those were relaxed by a learned potential and then loosely by DFT, which in a few left the potential's cell as it was.", "In our tests the cohesive energies of 22 transition metals missed by 0.4 eV per atom on average, and a compound carries its elements' errors in proportion.", "The states at the Fermi level are averaged over about 0.1 eV.", "A label such as Hf1 counts that element's sites, in the structure's order.", "The formation energy is relative to hcp Hf and fcc Pd (ferromagnetic in r²SCAN, unlike the real metal; the moments lower that metal by about 10 meV per Pd atom)."], "structure": {"cell": {"a": 3.228, "b": 11.064, "c": 9.167}, "sites": [["Hf", "4c", 0, 0.0647, 0.25], ["Hf", "8f", 0, 0.3704, 0.0451], ["Pd", "4c", 0, 0.7704, 0.25]], "relaxed_in": "r²SCAN", "before_relaxation": {"source": "a guess, made by putting other elements into a known structure and scaling its cell", "space_group": "Cmcm", "cell": {"a": 3.369, "b": 10.833, "c": 9.009}, "sites": [["Hf", "4c", 0, 0.0897, 0.25], ["Hf", "8f", 0, 0.3638, 0.0581], ["Pd", "4c", 0, 0.7783, 0.25]]}}, "values": {"formation_energy_eV_per_atom": -0.326, "energy_above_hull_meV_per_atom": 59, "cohesive_energy_eV_per_atom": 6.12, "band_gap_eV": 0.0, "states_at_fermi_level_per_eV_per_atom": 0.91, "unenhanced_sommerfeld_coefficient_mJ_per_K2_per_mol_of_atoms": 2.15, "density_g_per_cm3": 13.02, "volume_Å3_per_atom": 20.47, "magnetic_order": "none", "formation_energy_with_spin_orbit_eV_per_atom": -0.328, "band_gap_with_spin_orbit_eV": 0.0, "states_at_fermi_level_with_spin_orbit_per_eV_per_atom": 0.91, "dimensions_of_bonding": 3, "is_polar": false, "nearest_neighbours_Å": {"Hf–Pd": 2.71}, "neighbours": {"Hf1": "3 Pd (2 at 2.79 and 1 at 3.26 Å, the nearest two 71° apart) and 10 Hf (6 at 3.23 and 4 at 3.28 Å)", "Hf2": "3 Pd (2 at 2.71 and 1 at 3.12 Å) and 9 Hf at 2.98 to 3.28 Å", "Pd": "9 Hf at 2.71 to 3.26 Å and 2 Pd at 3.23 Å"}, "lowest_mixture_of_other_formulas": [{"formula": "Hf2Pd", "space_group": "I4/mmm", "share_of_atoms": 0.75, "formation_energy_eV_per_atom": -0.514, "structure_is_from": "the Materials Project"}, {"formula": "Hf", "share_of_atoms": 0.25}], "energy_above_that_mixture_meV_per_atom": 59}, "notes_on_the_results": {"notes": ["DFT reaches this structure both by itself and after a learned potential has taken the relaxation's first steps. No distortion of lower symmetry was looked for, except any that an order of spins or orbitals brings, so the crystal may be unstable against one.", "Another structure of this formula, one from Alexandria in space group P4/mmm, lies 17 meV per atom below the crystal. That structure has a formation energy of −0.343 eV per atom and 20.0 Å³ per atom, and is listed with 4 atoms in its primitive cell. On its own mesh of k-points, that structure's gap is zero in r²SCAN.", "No lower state came from starting with parallel or opposed spins."]}, "run_times": {"relaxation_and_ground_state": ["The learned potential PET-MAD, first guess at the structure, which DFT may not use (8 atoms): 16 s on 4 vCPUs (AMD EPYC).", "r²SCAN single point, 18 runs (8 atoms): from 23 s (81 k-points, spin-polarised) to 2.2 min (192 k-points, spin-polarised, light settings) on 4 vCPUs (Intel Xeon), summing to 19 min.", "r²SCAN single point, 2 runs (16 atoms, 96 k-points, spin-polarised, light settings): 38 to 45 s each on 16 vCPUs (Intel Xeon).", "r²SCAN relaxation (8 atoms, 288 k-points, 6 steps): 28 s on 16 vCPUs (Intel Xeon).", "r²SCAN relaxation (8 atoms, 96 k-points, 6 steps): 27 s on 4 vCPUs (Intel Xeon).", "r²SCAN single point with band energies (8 atoms, 288 k-points, bands at 238 k-points): 18 s on 16 vCPUs (Intel Xeon).", "r²SCAN single point with density of states (8 atoms, 108 k-points, 864-point k-mesh for the density of states): 45 s on 4 vCPUs (Intel Xeon).", "r²SCAN+SOC single point with density of states (8 atoms, 108 k-points, 864-point k-mesh for the density of states): 40 s on 16 vCPUs (Intel Xeon).", "Together these used 2.1 vCPU-hours."]}}